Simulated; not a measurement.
{"formula": "Ca8MgGa2", "space_group": "Immm", "property": "electric field gradients and quadrupole couplings", "method": {"name": "r²SCAN", "program": "dft", "known_error": "In our tests on 74 crystals, none a known magnet or with a U, 83 quadrupole couplings lay typically 10% from the measured ones, but small ones can be far off, and in four salts with nearly degenerate d orbitals Fe's Mössbauer splittings were mostly 1.6 to 3 times too large."}, "notes": ["The gradients are for atoms at rest. Vzz is the tensor's principal value of largest size. A coupling is the size of eQVzz/h, for the isotope's tabulated quadrupole moment Q (Stone, IAEA, INDC(NDS)-0833, 2021). A site's number counts its element's sites in the structure's order.", "The gradients are those of the magnetic state, whose order, uneven filling of the orbitals or slight distortion can give a site a gradient or an asymmetry that the structure's symmetry forbids. Where it makes a site's atoms differ, the largest is given. An NQR line leaves out the hyperfine field of that order, which would split it."], "caution": "Some of these results are doubtful; see the notes after them.", "structure": {"cell": {"a": 5.193, "b": 8.868, "c": 15.487}, "sites": [["Ca", "4g", 0, 0.3177, 0], ["Ca", "4i", 0, 0, 0.1458], ["Ca", "8l", 0, 0.2076, 0.3377], ["Mg", "2b", 0, 0.5, 0.5], ["Ga", "4j", 0.5, 0, 0.3062]], "relaxed_in": "r²SCAN", "starting_structure": "a calculated one from the Alexandria database"}, "values": {"sites": {"Ca1": {"Vzz_1e21_V_per_m2": -1.26, "asymmetry": 0.71, "isotope": "43Ca", "quadrupole_coupling_size_MHz": 1.25, "highest_NQR_line_MHz": 0.253}, "Ca2": {"Vzz_1e21_V_per_m2": 2.63, "asymmetry": 0.18, "isotope": "43Ca", "quadrupole_coupling_size_MHz": 2.6, "highest_NQR_line_MHz": 0.555}, "Ca3": {"Vzz_1e21_V_per_m2": 1.59, "asymmetry": 0.13, "isotope": "43Ca", "quadrupole_coupling_size_MHz": 1.57, "highest_NQR_line_MHz": 0.336}, "Mg": {"Vzz_1e21_V_per_m2": -1.13, "asymmetry": 0.74, "isotope": "25Mg", "quadrupole_coupling_size_MHz": 5.44, "highest_NQR_line_MHz": 1.5}, "Ga": {"Vzz_1e21_V_per_m2": -5.28, "asymmetry": 0.27, "Vzz_axis": "along a", "isotope": "69Ga", "quadrupole_coupling_size_MHz": 21.8, "highest_NQR_line_MHz": 11.0}}}, "ground_state": {"method": "r²SCAN", "program": "dft", "energy_above_hull_meV_per_atom": 86, "magnetic_order": "ferromagnetic", "kind_of_order_is_decided_in_this_method": false}, "notes_on_the_results": {"notes": ["By Löwdin's projections, Ga's p orbital along the axis of Vzz holds 1.09 electrons, and the two across it 0.99 each on average. These counts move charge from anions to cations, so they compare only between sites with like neighbours, and to about 0.03 electron. In our tests an imbalance of under 0.2 electron followed the gradient poorly.", "At Ca1, Ca2, Ca3 and Mg, a coarser mesh of k-points may change the gradient by up to a quarter, or by 0.04 × 10²¹ V/m² where it is small.", "The remaining notes are on the crystal's structure and ground state.", "The magnetic order is undecided, since the lowest states are too close to rank with confidence. DFT often gives a metal weak moments that the real one lacks, so this one's may not be real."]}, "run_times": {"this_property": ["r²SCAN single point with electric field gradients, 2 runs (11 atoms, spin-polarised): 41 s (540 k-points) and 44 s (240 k-points) on 16 vCPUs (AMD EPYC).", "r²SCAN single point (11 atoms, 240 k-points, spin-polarised): 42 s on 16 vCPUs (AMD EPYC).", "Together these used 34 vCPU-minutes."]}}